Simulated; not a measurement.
{"formula": "Nb3CrMn8", "space_group": "Cm", "property": "Bader charges", "method": {"name": "r²SCAN, with Bader's analysis of the density", "program": "our DFT code", "known_error": "In our tests on over 100 crystals, our DFT code's and VASP's mean charges of an element differed by 0.01 e in the median, and by about 0.3 e at most, in perchlorates, where our DFT code's match a calculation with all the electrons."}, "notes": ["Sites are numbered by element in the order of the structure's list, and are given only where an element's atoms differ by 0.05 e or more.", "A Bader charge is not an oxidation state: in a salt it's usually smaller, and in an alloy it also counts how the atoms share the space.", "Our own script averages the atoms' charges, and gives any maximum of the density on a bond between two like atoms of a non-metal or metalloid to those atoms.", "Electrons between the atoms, as in an electride, count as an atom's unless the density has a maximum there.", "The remaining notes are on the crystal's structure and ground state.", "r²SCAN puts the magnetic metals Cr, Fe and Co too low in energy beside many of their compounds, so one that has been made can seem unstable, most of all where that element is among its competing phases.", "r²SCAN can give a metal moments that are too large, or that the real one lacks, and can choose the wrong order.", "r²SCAN's large moments on Mn made several metals' volumes over 5% too large in our tests."], "caution": "The crystal's structure or ground state is in some doubt; see the notes after the results.", "values": {"mean_charges_e": {"Nb": 0.65, "Cr": 0.4, "Mn": -0.29}, "charges_of_unlike_sites_e": {"Mn1": -0.28, "Mn2": -0.21, "Mn3": -0.41, "Mn4": -0.27, "Mn5": -0.32, "Mn6": -0.27}, "mean_basin_volumes_Å3": {"Nb": 16.4, "Cr": 13.9, "Mn": 13.9}}, "structure": {"cell": {"a": 8.425, "b": 5.077, "c": 8.605, "beta": 108.24}, "sites": [["Nb", "2a", 0, 0, 0], ["Nb", "2a", 0.105, 0, 0.3735], ["Nb", "2a", 0.4734, 0, 0.5009], ["Cr", "2a", 0.6287, 0, 0.8726], ["Mn", "2a", 0.0518, 0, 0.6932], ["Mn", "2a", 0.3176, 0, 0.9358], ["Mn", "2a", 0.5534, 0, 0.1926], ["Mn", "2a", 0.7955, 0, 0.4432], ["Mn", "4b", 0.2996, 0.2497, 0.6881], ["Mn", "4b", 0.3002, 0.2506, 0.1875]], "relaxed_in": "r²SCAN", "starting_structure": "a calculated one from the Alexandria database"}, "ground_state": {"method": "r²SCAN", "program": "our DFT code", "energy_above_hull_meV_per_atom": 83, "magnetic_order": "ferrimagnetic", "kind_of_order_is_decided_in_this_method": false}, "notes_on_the_results": {"notes": ["The remaining notes are on the crystal's structure and ground state.", "The crystal's relaxation began in space group R3m with 12 atoms in the primitive cell, and didn't keep that symmetry.", "The magnetic order is undecided, since the lowest states are too close to rank with confidence."]}, "run_times": {"this_property": ["Our DFT code, r²SCAN single point with Bader charges (12 atoms, 500 k-points, spin-polarised): 2.0 min on 16 vCPUs (AMD EPYC)."]}}